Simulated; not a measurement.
{"formula": "La5IrSn2", "space_group": "Pbam", "property": "plasma frequency and Fermi velocity", "method": {"name": "r²SCAN", "program": "The DFT code and BoltzTraP2 26.3.1", "known_error": "In our tests on 28 metals, its plasma frequencies missed the measured ones by 13% in the median and were mostly too high, most of all in the magnets Fe and FeSn, at 1.7 and 2.6 times the measured."}, "notes": ["BoltzTraP2 interpolated the bands from 504 irreducible k-points. The sums over the Fermi surface are at 300 K, without spin–orbit coupling. The plasma frequency is Drude's, unscreened. All electrons are taken to have one mean free path λ, which isn't calculated. Correlations that make electrons heavier are left out."], "values": {"plasma_frequency_eV": 1.76, "rms_fermi_velocity_1e5_m_per_s": 2.06, "resistivity_times_mean_free_path_1e-16_ohm_m2": 35.8, "lowest_plasma_frequency_eV": 1.41, "highest_plasma_frequency_eV": 2.07, "resistivity_times_mean_free_path_along_best_axis_1e-16_ohm_m2": 27.4, "resistivity_times_mean_free_path_along_worst_axis_1e-16_ohm_m2": 50.6}, "structure": {"cell": {"a": 8.429, "b": 12.715, "c": 4.825}, "sites": [["La", "2a", 0, 0, 0], ["La", "4g", 0.1286, 0.3027, 0], ["La", "4h", 0.1927, 0.5665, 0.5], ["Ir", "2c", 0, 0.5, 0], ["Sn", "4h", 0.083, 0.8291, 0.5]], "relaxed_in": "r²SCAN", "starting_structure": "a calculated one from the Alexandria database"}, "ground_state": {"method": "r²SCAN", "program": "dft", "energy_above_hull_meV_per_atom": 0, "magnetic_order": "none"}, "notes_on_the_results": {"notes": ["The plasma frequency is 2.07 eV along c, 1.73 along a and 1.41 along b, with a root mean square of 1.76. On their own k-mesh, these sums have 0.90 states per eV and atom at the Fermi level.", "The resistivity times λ is 27.4 × 10⁻¹⁶ Ω m² along c, 36.5 along a and 50.6 along b, with a harmonic mean of 35.8."]}, "run_times": {"this_property": ["r²SCAN single point with band energies, 7 runs (16 atoms, 96 k-points): from 19 s (bands at 36 k-points) to 79 s (bands at 504 k-points) on 16 vCPUs (AMD EPYC), summing to 6.1 min.", "BoltzTraP2, band interpolation and Boltzmann transport, 4 runs (16 atoms, 9 bands): from 2 s (36 irreducible k-points) to 4 s (504 irreducible k-points) on 4 vCPUs (AMD EPYC), summing to 12 s.", "Together these used 99 vCPU-minutes."]}}